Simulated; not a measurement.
{"formula": "Sr5Au5Zn2", "space_group": "C2/m", "property": "Mössbauer parameters", "of": {"nucleus": "197Au"}, "method": {"name": "r²SCAN", "program": "dft", "known_error": "Those of linear gold(I) were 11 to 38% too small, and those of square-planar gold(III) up to 1.9 mm/s off, most of all where the measured one is near zero."}, "notes": ["Spin–orbit coupling is left out, which can move the gradients at and beside Au. In our tests it moved some heavy elements' by next to nothing, and Bi's in Bi₂Se₃ by over half.", "The line was fitted to shifts from −1.47 to +2.45 mm/s, so one outside that range may be further off."], "values": {"sites": {"Au1": {"isomer_shift_mm_per_s": null, "quadrupole_splitting_mm_per_s": -2.84, "Vzz_1e21_V_per_m2": -26.7, "asymmetry": 0.1, "Vzz_axis": "at 14° to its shortest bond (to Au)"}, "Au2": {"isomer_shift_mm_per_s": null, "quadrupole_splitting_mm_per_s": 2.15, "Vzz_1e21_V_per_m2": 19.5, "asymmetry": 0.47, "Vzz_axis": "at 88° to its shortest bond (to Zn)"}, "Au3": {"isomer_shift_mm_per_s": null, "quadrupole_splitting_mm_per_s": -1.97, "Vzz_1e21_V_per_m2": -18.6, "asymmetry": 0.02, "Vzz_axis": "towards a neighbouring Zn"}}}, "structure": {"cell": {"a": 16.13, "b": 4.368, "c": 12.268, "beta": 130.63}, "sites": [["Sr", "2a", 0, 0, 0], ["Sr", "4i", 0.1026, 0, 0.4185], ["Sr", "4i", 0.1991, 0, 0.8252], ["Au", "2d", 0, 0.5, 0.5], ["Au", "4i", 0.2585, 0, 0.328], ["Au", "4i", 0.4427, 0, 0.1487], ["Zn", "4i", 0.3527, 0, 0.7373]], "relaxed_in": "r²SCAN", "starting_structure": "a calculated one from the Alexandria database"}, "ground_state": {"method": "r²SCAN", "program": "dft", "energy_above_hull_meV_per_atom": 54, "magnetic_order": "none"}, "notes_on_the_results": {"notes": ["The parameters are for atoms at rest. Velocities are for the γ ray of 77.3 keV. The splitting has the sign of eQVzz, for the ground level's tabulated quadrupole moment Q of +547 mb (Stone, IAEA, INDC(NDS)-0833, 2021). A site's number counts its element's sites in the structure's order.", "At Au1 the isomer shift comes out as +5.29 mm/s.", "At Au2 the isomer shift comes out as +6.20 mm/s.", "At Au3 the isomer shift comes out as +6.78 mm/s.", "By Löwdin's projections in the DFT code, Au1's d orbitals hold 9.74 electrons, and dxy + dx²−y² − (dxz + dyz)/2 − dz² is +0.01, with z along the axis of Vzz; Au2's d orbitals hold 9.71 electrons, and dxy + dx²−y² − (dxz + dyz)/2 − dz² is −0.01, with z along the axis of Vzz; Au3's d orbitals hold 9.73 electrons, and dxy + dx²−y² − (dxz + dyz)/2 − dz² is +0.02, with z along the axis of Vzz. These counts move charge from anions to cations, so they compare only between sites with like neighbours, and to about 0.03 electron. A positive imbalance makes Vzz more positive, but uneven p orbitals, which aren't counted, often outweigh it.", "The isomer shift is against a source in Pt, from the density at the nucleus by a straight line that is fitted to the measured shifts of 12 sites. It misses those by nearly a fifth of their range, so the shift isn't given as a value."]}, "run_times": {"this_property": ["r²SCAN single point with electric field gradients (12 atoms, 648 k-points): 80 s on 16 vCPUs (Intel Xeon).", "r²SCAN single point with electric field gradients on a coarser k-mesh as a check (12 atoms, 300 k-points): 47 s on 4 vCPUs (Intel Xeon).", "r²SCAN single point (12 atoms, 300 k-points): 44 s on 16 vCPUs (Intel Xeon).", "Together these used 36 vCPU-minutes."]}}